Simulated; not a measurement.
{"formula": "La6Sb2Te3S", "space_group": "C2/m", "property": "plasma frequency and Fermi velocity", "method": {"name": "r²SCAN+rVV10", "program": "The DFT code and BoltzTraP2 26.3.1", "known_error": "In our tests on 28 metals, its plasma frequencies missed the measured ones by 13% in the median and were mostly too high, most of all in the magnets Fe and FeSn, at 1.7 and 2.6 times the measured."}, "notes": ["BoltzTraP2 interpolated the bands from 3033 irreducible k-points. The sums over the Fermi surface are at 300 K, without spin–orbit coupling. The plasma frequency is Drude's, unscreened. All electrons are taken to have one mean free path λ, which isn't calculated. Correlations that make electrons heavier are left out."], "values": {"plasma_frequency_eV": 2.17, "rms_fermi_velocity_1e5_m_per_s": 4.06, "resistivity_times_mean_free_path_1e-16_ohm_m2": 45.0, "lowest_plasma_frequency_eV": 1.81, "highest_plasma_frequency_eV": 2.53, "resistivity_times_mean_free_path_along_best_axis_1e-16_ohm_m2": 33.6, "resistivity_times_mean_free_path_along_worst_axis_1e-16_ohm_m2": 58.0}, "structure": {"cell": {"a": 19.781, "b": 4.503, "c": 9.08, "beta": 104}, "sites": [["La", "4i", 0.1531, 0, 0.5797], ["La", "4i", 0.1676, 0, 0.0791], ["La", "4i", 0.4995, 0, 0.7207], ["Sb", "4i", 0.3347, 0, 0.1683], ["Te", "2a", 0, 0, 0], ["Te", "4i", 0.3287, 0, 0.6638], ["S", "2c", 0, 0, 0.5]], "relaxed_in": "r²SCAN+rVV10", "starting_structure": "a calculated one from the Alexandria database"}, "ground_state": {"method": "r²SCAN+rVV10", "program": "dft", "energy_above_hull_meV_per_atom": 27, "magnetic_order": "none"}, "notes_on_the_results": {"notes": ["The plasma frequency is 2.53 eV along b, 2.11 at 6° from the normal to the ab plane and 1.81 at 6° from a, with a root mean square of 2.17. On their own k-mesh, these sums have 0.36 states per eV and atom at the Fermi level.", "The resistivity times λ is 33.6 × 10⁻¹⁶ Ω m² along b, 50.7 at 3° from c and 58.0 at 3° from the normal to the bc plane, with a harmonic mean of 45.0."]}, "run_times": {"this_property": ["r²SCAN+rVV10 single point with band energies, 10 runs (12 atoms, 135 k-points): from 19 s (bands at 58 k-points) to 1.7 min (bands at 1,517 k-points) on 16 vCPUs (AMD EPYC), summing to 8.1 min.", "BoltzTraP2, band interpolation and Boltzmann transport, 5 runs (12 atoms): from 2 s (6 bands, 58 irreducible k-points) to 38 s (7 bands, 3,033 irreducible k-points) on 4 vCPUs (Intel Xeon), summing to 50 s.", "Together these used 2.2 vCPU-hours."]}}